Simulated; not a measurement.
{"formula": "MnCu4Zn15", "space_group": "P4/mmm", "property": "magnetocrystalline anisotropy and orbital moments", "method": {"name": "r²SCAN with spin–orbit coupling, in the projected form, by second variation, summed by tetrahedra", "program": "dft", "known_error": "On 20 ferromagnetic metals in our tests, given their measured structures and orders, it had the measured easy direction for 16 and the anisotropy constant within a factor of two for 10, but another order can reverse its sign. r²SCAN has no unique form for spins that can tilt. On 60 random magnets with small cells, in the DFT code but with smearing, older PAW data and coarser k-meshes, the spin–orbit part in its multicollinear form, which we trust less, differed from the projected form's by a median of 21%, and had the other sign for 6. In the projected form, second variation came within 10% of self-consistent runs for 56 of the 58 of those that had both."}, "notes": ["The anisotropy is for 0 K, and includes the dipolar energy. We haven't tested the orbital moments against measurements.", "An element's sites are numbered as they come in the structure.", "The remaining notes are on the crystal's structure and ground state.", "r²SCAN can give a metal moments that are too large, or that the real one lacks, and can choose the wrong order."], "values": {"anisotropy_constant_MJ_per_m3": 0.03, "anisotropy_energy_meV_per_magnetic_atom": 0.049, "easy_axis": "c", "direction_is_clear_of_the_k_point_error": true, "spin_magnetisation_T": 0.15, "orbital_moments_μB": {"spins along c": {"Mn": 0.013, "Zn1": -0.002}, "spins along a": {"Mn": 0.01, "Zn1": -0.001}}}, "structure": {"cell": {"a": 3.776, "c": 18.597}, "sites": [["Mn", "1a", 0, 0, 0], ["Cu", "2g", 0, 0, 0.2013], ["Cu", "2g", 0, 0, 0.402], ["Zn", "1c", 0.5, 0.5, 0], ["Zn", "2e", 0, 0.5, 0.5], ["Zn", "2h", 0.5, 0.5, 0.2033], ["Zn", "2h", 0.5, 0.5, 0.4002], ["Zn", "4i", 0, 0.5, 0.1034], ["Zn", "4i", 0, 0.5, 0.3016]], "relaxed_in": "r²SCAN", "starting_structure": "a calculated one from the Alexandria database"}, "ground_state": {"method": "r²SCAN", "program": "dft", "energy_above_hull_meV_per_atom": 33, "magnetic_order": "ferromagnetic"}, "notes_on_the_results": {"notes": ["Spin–orbit coupling is added to the collinear state by second variation. In r²SCAN the spin moments within atomic spheres are Mn 3.52, Zn1 −0.08, Zn5 −0.04 μB.", "The easy axis is c. Spins at right angles to it, along a, cost 0.049 meV per magnetic atom more, so K = 0.0299 MJ/m³, to within about 0.0010 from the k-points and how they are summed.", "In meV per magnetic atom, the energy along a less that along c is made of +0.106 from spin–orbit coupling in second variation with smearing, −0.001 from removing the smearing and −0.056 from the dipolar fields between the atoms (without a sample's shape). Half the change in each element's spin–orbit energy is Mn +0.083, Cu +0.012, Zn +0.011. That splits what two elements cause together equally between them, and would add up to the first part if second order were exact.", "Orbital moments are means over a site's atoms, projected on orthogonalised (Löwdin) atomic orbitals, in second variation, and positive where parallel to the atom's spin.", "The anisotropy field 2|K|/M would be 0.52 T and the hardness 1.33, but no field, magnetic hardness or energy product is given as a value where μ₀M is under 0.2 T.", "The dipolar part is summed over the spin density of the run without spin–orbit coupling. It leaves out each atom's field on itself, taking an atom to be all the points that lie nearest to it. With touching spheres as the atoms, it would be −0.054 meV per magnetic atom, in place of −0.056.", "In its projected form, r²SCAN sees the spin density only along the direction that is being tested, so a tilt of the spins away from that direction has no exchange field.", "The finest k-mesh has 1,296 points. The directions' energies are summed on it by tetrahedra, which have no smearing but converge more slowly with the k-mesh. The density, the spin and orbital moments and the elements' shares have a Gaussian smearing of 0.1 eV. The PAW data and the cutoff, of 528 eV, are the defaults of the DFT code."]}, "run_times": {"this_property": ["r²SCAN single point (20 atoms, 162 k-points, spin-polarised): 24 s on 8 vCPUs (Intel Xeon).", "NumPy and SciPy, dipolar sum over the spin density: 9 s on 8 vCPUs (Intel Xeon).", "r²SCAN single point with force-theorem magnetic anisotropy, continued from the converged state, 2 runs (20 atoms, 162 k-points, spin-polarised): 90 s and 4.2 min (1,296-point k-mesh for the non-self-consistent bands) on 8 vCPUs (Intel Xeon).", "Together these used 50 vCPU-minutes."]}}